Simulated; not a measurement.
{"formula": "Ce2InGe2", "space_group": "P4/mbm", "property": "surface energy and work function", "of": {"face": "(1 1 0)", "terminations": ["Ce, with 2 In at 0.74 Å beneath it as cut", "Ge, with Ce2Ge2 at 1.25 Å beneath it as cut"]}, "method": {"name": "r²SCAN on a slab", "program": "dft"}, "notes": ["The cut breaks 12.8 Ce–Ge (3.07 to 3.18 Å), 10.7 Ce–Ce (3.89 to 3.93 Å), 8.5 Ce–In (3.53 Å) and 8.5 In–Ge (3.04 Å) bonds per nm², for the two new faces together.", "The slab's two sides differ, so its energy and stress are their means, and any pair of numbers is in the order of the terminations.", "The slab is bare and stoichiometric. A learned potential (PET-OMat) chose its cut and starting positions, from which r²SCAN relaxed it, with its middle held.", "The remaining notes are on the crystal's structure and ground state.", "r²SCAN leaves the 4f electron of trivalent Ce at the Fermi level, which can make an insulator a metal. A partly filled 4f shell has several states in r²SCAN, and a calculation can end in one that is up to 0.1 eV per atom above the lowest.", "r²SCAN can give a metal moments that are too large, or that the real one lacks, and can choose the wrong order."], "caution": "Some of these results are doubtful; see the notes after them.", "values": {"mean_surface_energy_J_per_m2": null, "work_function_eV": null}, "structure": {"cell": {"a": 7.578, "c": 4.37}, "sites": [["Ce", "4g", 0.1814, 0.6814, 0], ["In", "2b", 0, 0, 0.5], ["Ge", "4h", 0.3832, 0.8832, 0.5]], "relaxed_in": "r²SCAN", "starting_structure": "a measured one from the Crystallography Open Database", "slab": {"atoms": 20, "thickness_A": 10.7, "surface_cell": {"a": 4.37, "b": 10.72, "gamma": 90.0}}}, "ground_state": {"method": "r²SCAN", "program": "dft", "energy_above_hull_meV_per_atom": 0, "magnetic_order": "antiferromagnetic", "kind_of_order_is_decided_in_this_method": false}, "notes_on_the_results": {"notes": ["The slab, or the cell that it's set against, may not have kept the crystal's state of spins and orbitals. So its figures are unreliable, and none is given as a value.", "The remaining notes are on the crystal's structure and ground state.", "The magnetic order is undecided, since the lowest states are too close to rank with confidence."], "on_the_method": {"known_error": "None applies, since it gives no value."}}, "run_times": {"this_property": ["The learned potential PET-OMat, first guess at the structure, which DFT may not use (20 atoms): 10 s on 4 vCPUs (AMD EPYC).", "The learned potential PET-OMat, screening and relaxations of candidate slabs, 4 runs: from 35 s (at most 96 atoms, 1 face) to 1.7 min (at most 96 atoms, 9 faces) on 16 vCPUs (AMD EPYC), summing to 4.7 min.", "r²SCAN relaxation in a fixed cell, with its SCF unconverged, 5 runs (spin-polarised, cell with vacuum): from 32 min (20 atoms, 36 k-points) to 89 min (40 atoms, 27 k-points) on 16 vCPUs (Intel Xeon), summing to 5.0 h.", "r²SCAN relaxation in a fixed cell, with its SCF unconverged (80 atoms, 18 k-points, spin-polarised, cell with vacuum): 2.8 h on 32 vCPUs (AMD EPYC).", "r²SCAN relaxation in a fixed cell, unfinished, 4 runs (spin-polarised, cell with vacuum): from 5.0 h (40 atoms, 27 k-points) to 5.0 h (80 atoms, 18 k-points) on 32 vCPUs (Intel Xeon), summing to 20 h.", "r²SCAN relaxation in a fixed cell (20 atoms, 36 k-points, spin-polarised, cell with vacuum, 5 steps): 80 min on 32 vCPUs (Intel Xeon).", "r²SCAN single point, with its SCF unconverged (20 atoms, 78 k-points, spin-polarised, cell with vacuum): 29 min on 16 vCPUs (Intel Xeon).", "r²SCAN single point (20 atoms, 78 k-points, spin-polarised, cell with vacuum): 83 min on 32 vCPUs (Intel Xeon).", "r²SCAN single point (20 atoms, 546 k-points, spin-polarised): 17 min on 16 vCPUs (Intel Xeon).", "r²SCAN relaxation in a fixed cell, out of memory, 2 runs (spin-polarised, cell with vacuum): 2 s (40 atoms, 20 k-points) and 6 s (80 atoms, 18 k-points) on 32 vCPUs (Intel Xeon).", "Together these used 912 vCPU-hours.", "These runs were for 6 cuts of its faces together."]}}